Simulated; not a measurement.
{"formula": "Co4RhIr3", "space_group": "C2/m", "property": "electric field gradients and quadrupole couplings", "method": {"name": "r²SCAN", "program": "dft", "known_error": "These runs use the DFT code's usual PAW data, as the ground state did."}, "notes": ["The gradients are for atoms at rest. Vzz is the tensor's principal value of largest size. A coupling is the size of eQVzz/h, for the isotope's tabulated quadrupole moment Q (Stone, IAEA, INDC(NDS)-0833, 2021). A site's number counts its element's sites in the structure's order.", "Spin–orbit coupling is left out, which can move the gradients at and beside Ir. In our tests it moved some heavy elements' by next to nothing, and Bi's in Bi₂Se₃ by over half.", "The gradients are those of the magnetic state, whose order, uneven filling of the orbitals or slight distortion can give a site a gradient or an asymmetry that the structure's symmetry forbids. Where it makes a site's atoms differ, the largest is given. An NQR line leaves out the hyperfine field of that order, which would split it.", "The remaining notes are on the crystal's structure and ground state.", "r²SCAN puts the magnetic metals Cr, Fe and Co too low in energy beside many of their compounds, so one that has been made can seem unstable, most of all where that element is among its competing phases.", "r²SCAN can give a metal moments that are too large, or that the real one lacks, and can choose the wrong order."], "caution": "Some of these results are doubtful; see the notes after them.", "values": {"sites": {"Co1": {"Vzz_1e21_V_per_m2": 1.11, "asymmetry": 0.46, "isotope": "59Co", "quadrupole_coupling_size_MHz": 11.2, "highest_NQR_line_MHz": 2.36}, "Co2": {"Vzz_1e21_V_per_m2": -2.88, "asymmetry": 0.06, "isotope": "59Co", "quadrupole_coupling_size_MHz": 29.3, "highest_NQR_line_MHz": 6.27}, "Rh": {"Vzz_1e21_V_per_m2": 1.92, "asymmetry": 0.93}, "Ir1": {"Vzz_1e21_V_per_m2": 4.88, "asymmetry": 0.9, "Vzz_axis": "at 69° to its shortest bond (to Rh)", "isotope": "191Ir", "quadrupole_coupling_size_MHz": 96.4, "highest_NQR_line_MHz": 54.3}, "Ir2": {"Vzz_1e21_V_per_m2": -5.61, "asymmetry": 0.76, "Vzz_axis": "along b (towards a neighbouring Ir)", "isotope": "191Ir", "quadrupole_coupling_size_MHz": 111, "highest_NQR_line_MHz": 60.4}}}, "structure": {"cell": {"a": 16.957, "b": 2.648, "c": 4.532, "beta": 94.65}, "sites": [["Co", "4i", 0.1279, 0, 0.3729], ["Co", "4i", 0.2515, 0, 0.733], ["Rh", "2a", 0, 0, 0], ["Ir", "2d", 0, 0.5, 0.5], ["Ir", "4i", 0.3686, 0, 0.1271]], "relaxed_in": "r²SCAN", "starting_structure": "a calculated one from the Alexandria database"}, "ground_state": {"method": "r²SCAN", "program": "dft", "energy_above_hull_meV_per_atom": 76, "magnetic_order": "antiferromagnetic", "kind_of_order_is_decided_in_this_method": false}, "notes_on_the_results": {"notes": ["By Löwdin's projections in the DFT code, Ir1's d orbitals hold 7.94 electrons, and dxy + dx²−y² − (dxz + dyz)/2 − dz² is −0.14, with z along the axis of Vzz; Ir2's d orbitals hold 8.01 electrons, and dxy + dx²−y² − (dxz + dyz)/2 − dz² is +0.08, with z along the axis of Vzz. These counts move charge from anions to cations, so they compare only between sites with like neighbours, and to about 0.03 electron. A positive imbalance makes Vzz more positive, but uneven p orbitals, which aren't counted, often outweigh it.", "The gradient at Ir1 and Ir2 is less sure than the known error says.", "At Co1, Co2 and Rh, a coarser mesh of k-points may change the gradient by up to a quarter, or by 0.04 × 10²¹ V/m² where it is small.", "Where the asymmetry is near 1, Vzz's sign and axis say little.", "The remaining notes are on the crystal's structure and ground state.", "The magnetic order is undecided, since the lowest states are too close to rank with confidence."]}, "run_times": {"this_property": ["r²SCAN single point with electric field gradients (16 atoms, 864 k-points, spin-polarised): 5.2 min on 16 vCPUs (Intel Xeon).", "r²SCAN single point with electric field gradients on a coarser k-mesh as a check (16 atoms, 468 k-points, spin-polarised): 2.4 min on 16 vCPUs (Intel Xeon).", "r²SCAN single point (16 atoms, 480 k-points, spin-polarised): 2.6 min on 16 vCPUs (AMD EPYC).", "Together these used 2.7 vCPU-hours."]}}